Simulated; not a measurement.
{"formula": "YSeF", "space_group": "Cmcm", "property": "relaxed structure and formation energy", "method": {"name": "r²SCAN", "program": "dft", "known_error": "On oxides and halides in our tests, it missed measured formation enthalpies by 0.07 eV per atom and volumes by 1% on average. Its competing phases and elements may have used any of our builds. Put on one zero, their energies agreed within 0.13 meV per atom in nine of ten, but about one magnetic run in fifty ended in another state."}, "notes": ["A learned potential took the relaxation's first steps, and DFT finished it. No distortion of lower symmetry was looked for, except any that an order of spins or orbitals brings, so the crystal may be unstable against one.", "The hull is built from a list of measured and predicted phases of these elements, in the same method. Most of those were relaxed by a learned potential and then loosely by DFT, which in a few left the potential's cell as it was.", "In our tests the cohesive energies of 22 transition metals missed by 0.4 eV per atom on average, and a compound carries its elements' errors in proportion.", "The formation energy is relative to hcp Y (ferromagnetic in r²SCAN, unlike the real metal; the moments lower that metal by about 40 meV per Y atom), trigonal Se and F₂ molecules.", "The gap in r²SCAN is typically 20 to 30% too narrow, by our tests."], "values": {"formation_energy_eV_per_atom": -3.203, "energy_above_hull_meV_per_atom": 12, "cohesive_energy_eV_per_atom": 5.71, "band_gap_eV": 2.84, "gap_is_direct": false, "least_direct_gap_eV": 3.23, "density_g_per_cm3": 4.72, "volume_Å3_per_atom": 21.92, "magnetic_order": "none", "dimensions_of_bonding": 3, "is_polar": false, "nearest_neighbours_Å": {"Y–F": 2.28, "Y–Se": 2.81}, "neighbours": {"Y": "3 F (2 at 2.28 and 1 at 2.33 Å) and 4 Se (2 at 2.81 and 2 at 2.95 Å) [distorted YF₃Se₄ pentagonal bipyramid]", "Se": "4 Y (2 at 2.81 and 2 at 2.95 Å)", "F": "3 Y (2 at 2.28 and 1 at 2.33 Å)"}, "shortest_distances_of_other_pairs_Å": {"Y–Y": 3.92}, "lowest_mixture_of_other_formulas": [{"formula": "Y2Se3", "space_group": "Fddd", "share_of_atoms": 0.556, "formation_energy_eV_per_atom": -2.198, "structure_is_from": "the Materials Project"}, {"formula": "YF3", "space_group": "Pnma", "share_of_atoms": 0.444, "formation_energy_eV_per_atom": -4.486, "structure_is_from": "the Materials Project"}], "energy_above_that_mixture_meV_per_atom": 12}, "measured": ["Measured on YSeF (Pnma): volume 21.28 Å³/atom (diffraction)."], "structure": {"cell": {"a": 5.604, "b": 11.467, "c": 4.092}, "sites": [["Y", "4c", 0, 0.1457, 0.25], ["Se", "4c", 0, 0.6685, 0.25], ["F", "4c", 0, 0.9425, 0.25]], "relaxed_in": "r²SCAN", "before_relaxation": {"source": "a calculated one from the Materials Project", "space_group": "Pnma", "cell": {"a": 11.475, "b": 4.088, "c": 5.6}, "sites": [["Y", "4c", 0.1456, 0.25, 0.0135], ["Se", "4c", 0.1691, 0.25, 0.5132], ["F", "4c", 0.4431, 0.25, 0.5201]]}}, "notes_on_the_results": {"notes": ["The crystal's relaxation began in space group Pnma with 12 atoms in the primitive cell, and ended within 0.03 Å of the higher symmetry of space group Cmcm.", "Through its 4 Se and 3 F, Y shares edges with 8 Y, and corners with 2 Y.", "Another structure of this formula, one from the Materials Project in space group P2_1/m, is level with the crystal, and its volume is about 2% smaller.", "No moments survive from a start with parallel spins.", "The band gap is indirect, from Γ to a point near k = (0, 1, 0.43). The least direct gap lies at the zone-boundary point k = (0, 1, 0). Here k is in the reciprocal axes of the conventional cell."]}, "run_times": {"relaxation_and_ground_state": ["The learned potential PET-MAD, first guess at the structure, which DFT may not use (12 atoms): 16 s on 4 vCPUs (Intel Xeon).", "r²SCAN single point, 3 runs: from 9 s (6 atoms, 64 k-points, spin-polarised) to 16 s (12 atoms, 32 k-points, spin-polarised) on 4 vCPUs (AMD EPYC), summing to 34 s.", "r²SCAN relaxation, 3 runs: from 7 s (6 atoms, 64 k-points, 2 steps) to 18 s (12 atoms, 32 k-points, 6 steps) on 4 vCPUs (AMD EPYC), summing to 38 s.", "r²SCAN relaxation (12 atoms, 140 k-points, 2 steps): 8 s on 16 vCPUs (AMD EPYC).", "r²SCAN single point with band energies, 2 runs (6 atoms, 64 k-points): 8 s (bands at 15 k-points) and 11 s (bands at 97 k-points) on 4 vCPUs (AMD EPYC).", "Together these used 9.3 vCPU-minutes."]}}